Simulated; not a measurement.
{"formula": "CaAu2F12", "space_group": "P-4m2", "property": "second-order optical susceptibility", "method": {"name": "r²SCAN perturbation theory to third order, for the electrons at low frequency with the ions held, on the structure from r²SCAN+rVV10", "program": "The DFT code, with our own scripts for the figures over directions", "known_error": "In our tests on 17 crystals with gaps over 1.5 eV in r²SCAN, a main entry was typically 15% from the one measured with infrared light and at worst 3 times it, in NaNO₂, and small entries were far rougher."}, "notes": ["The response has local fields but no excitons, and keeps r²SCAN's own gap, which is about 2.2 eV on its k-mesh, though a mesh can miss the band edges.", "d is half of χ⁽²⁾, in Voigt's notation with x, y and z along a, b and c. Symmetry, and Kleinman's at low frequency, gives the entries that aren't listed, and all change sign in the inverted crystal.", "A powder's d is Kurtz and Perry's root mean square over orientations, which ignores phase matching. The largest d is a size, without its sign.", "Miller's ratio is the powder's d over the cube of the mean linear susceptibility.", "The values leave out spin–orbit coupling.", "The remaining notes are on the crystal's structure and ground state.", "A real form can lie above another if it is made at high pressure or temperature. DFT can also misrank two forms, as r²SCAN puts rutile above anatase, and hcp Co above bcc.", "In our tests on compounds of Rh, Ir, Pd, Pt or Au with oxygen or a halogen, the gap in r²SCAN+rVV10 was typically 30 to 50% narrower than HSE06's, which may itself be too wide."], "caution": "Some of these results are doubtful; see the notes after them.", "values": {"powder_d_pm_per_V": 0.38, "largest_d_with_pump_and_harmonic_polarised_alike_pm_per_V": 0.51, "light_polarised_for_that_d": "at θ = 55° from z and φ = 0° from x", "d_pm_per_V": {"d31": -0.45}, "refractive_indices_for_light_polarised": {"across c": 1.599, "along c": 1.594}, "miller_ratio_pm_per_V": 0.101}, "structure": {"cell": {"a": 6.015, "c": 6.465}, "sites": [["Ca", "1a", 0, 0, 0], ["Au", "2g", 0, 0.5, 0.2391], ["F", "2g", 0, 0.5, 0.5316], ["F", "2g", 0, 0.5, 0.9435], ["F", "8l", 0.2066, 0.2579, 0.2282]], "relaxed_in": "r²SCAN+rVV10", "starting_structure": "a calculated one from the Materials Project"}, "ground_state": {"method": "r²SCAN+rVV10", "program": "dft", "energy_above_hull_meV_per_atom": 34, "magnetic_order": "none"}, "notes_on_the_results": {"notes": ["A vibration at Γ is imaginary, at 47i cm⁻¹, so in r²SCAN+rVV10 the crystal would distort, unless zero-point motion or heat holds it. The values are for the structure as it stands.", "The remaining notes are on the crystal's structure and ground state.", "The crystal lies 34 meV per atom above another structure of this formula, one built by analogy in space group C2."]}, "run_times": {"this_property": ["r²SCAN DFPT Raman tensors and χ⁽²⁾ with their ground state (15 atoms, 4×4×4 k-mesh, further k-points of its own for the field's response): 2.4 min on 16 vCPUs (AMD EPYC)."]}}